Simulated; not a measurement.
{"formula": "YPd", "space_group": "Cmcm", "property": "orbital make-up of the electronic states", "method": {"name": "r²SCAN, with Löwdin's projections of the states", "program": "our DFT code", "known_error": "In our tests on 61 crystals, our DFT code and VASP agreed within 0.05 eV on a centre and 1 point on a share nine times in ten, but another choice of orbitals often changes a share by 10 to 60% of itself, and typically moves a centre by 0.1 eV, or by 0.3 for an early metal's d and 0.7 for a metal's p."}, "notes": ["Our DFT code projects the states on free atoms' orbitals, made orthogonal by Löwdin's method, and our own script averages over energy, so counts and shares are approximate.", "A shell's centre is the mean energy of the middle 80% of its filled states, over all its element's atoms, and its marks are the means around their 10% and 90% points. Its count includes its share of the bonds, so a formally empty shell has one too.", "Energies are from the Fermi level, and states are counted down to −12 eV, or −17 for Y 4d. A shell may have gaps between its marks, so its centre is a mean and needn't be a level. Weight in a distant band can pull a mark far out, and the centre too.", "Densities of states are of both spins, and are converged to about 5%, except beside narrow peaks and in dips. Those at the Fermi level are averaged over about 0.1 eV, so beside a steep edge they take in its tail.", "The rest of the states lies in shells that aren't named, such as most elements' outer s, or in no orbital, as between the atoms. Most metals' empty p shells aren't projected on, so their neighbours' counts and shares take in part of that weight.", "The d shell of Y is wide enough to take in part of the neighbours' states, so its weight in the filled states and at the Fermi level can be too high."], "values": {"filled_shells": {"Y 4d": {"electrons_per_atom": 1.9, "centre_eV": -2.23, "lower_mark_eV": -4.2, "upper_mark_eV": -0.2}, "Pd 4d": {"electrons_per_atom": 9.3, "centre_eV": -3.41, "lower_mark_eV": -4.2, "upper_mark_eV": -2.4}}, "states_at_the_fermi_level_per_eV_per_atom": 0.65, "mean_states_per_eV_per_atom_in_ranges_from_the_fermi_level": {"−1.5 to 0 eV": 0.41, "−0.3 to 0 eV": 0.69, "0 to 0.3 eV": 0.62, "0 to 1.5 eV": 0.77}, "shares_at_the_fermi_level_percent": {"Y 4d": 65, "Pd 4d": 8, "the rest": 27}, "states_at_the_fermi_level_per_eV_per_atom_of_its_element": {"Y 4d": 0.84, "Pd 4d": 0.11}}, "structure": {"cell": {"a": 3.726, "b": 10.484, "c": 4.568}, "sites": [["Y", "4c", 0, 0.1371, 0.25], ["Pd", "4c", 0, 0.4146, 0.25]], "relaxed_in": "r²SCAN", "starting_structure": "a calculated one from the Materials Project"}, "ground_state": {"method": "r²SCAN", "program": "our DFT code", "energy_above_hull_meV_per_atom": 0, "magnetic_order": "none"}, "notes_on_the_results": {"notes": ["Within 1.5 eV of the Fermi level the density of states, per eV and atom and averaged over about 0.1 eV, is highest (1.04) at +1.20 eV. Within 1.5 eV of the Fermi level it is lowest (0.10) at −1.20 eV."]}, "run_times": {"this_property": ["Our DFT code, r²SCAN single point with density of states (4 atoms, 800 k-points, 5,415-point k-mesh for the density of states): 19 s on 16 vCPUs (AMD EPYC)."]}}